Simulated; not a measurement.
{"material": "amorphous B₁O₀.₃₃N₀.₇₈ on Ge", "family": "amorphous insulators on silicon, germanium and other cubic channels", "design": {"channel": "Ge", "host": "B", "guest": null, "share": 0.5, "nitrogen": 0.7}, "what": "one periodic stack of amorphous B₁O₀.₃₃N₀.₇₈ and Ge(001), with two interfaces", "formula": "B89Ge88N77O34", "method": "A stack is periodic, with two abrupt interfaces on Ge(001), and has no native oxide, interlayer, hydrogen or fixed charge. The insulator has just enough extra anions to take the electrons of the faces' cut bonds. The insulator was melted and quenched between the faces by the learned potential PET-MAD, with every mass set to 25 u, under restraints that keep the channel whole, its back bonds free of anions, the anions apart and the film unpolarised. Then r²SCAN relaxed it for up to about eight steps at one k-point, with the channel's inner planes held, and lined up the two sides by the potentials at their atoms. The insulator's edges are medians over 6 cells of the glass alone, which PET-MAD quenched and r²SCAN relaxed. They are from PBE0 with 1/ε∞ of exact exchange, in one snapshot of PET-MAD's zero-point and 300 K vibrations. The channel's edges are HSE06's at r²SCAN's lattice, with the valence edge raised as spin–orbit coupling raises r²SCAN's. The code is our DFT code, but for the channel's lattice and spin–orbit shift and the glass's ε∞, which are VASP's.", "check_against_measurements": {"summary": "This method failed its check, against internal photoemission from one group on 12 channels and photoemission from seven groups on silicon. Between channels, a change in the insulator's conduction edge over the channel's valence edge was 0.68 eV off (root mean square), where 0.5 was allowed and predicting no change gives 0.70. A change of insulator was 0.69 eV off for electrons, against 0.64, and 0.87 for holes, against 0.92. Without silica, both were about twice as far off as predicting no change. Against internal photoemission, the conduction edges of insulators other than silica lay 0.5 eV too low on silicon, on average, and 0.5 eV too high on germanium. Barriers for holes were 0.7 eV too high on average, and Al₂O₃'s and HfO₂'s on silicon 0.9 to 2.3 eV too high. Nine of the alloy channels weren't compared, SiGe among them. The channel's gap, which the barrier for electrons subtracts, is unchecked, as are the density, the permittivity and the bonds.", "properties": {}}, "caveats": ["The potential feels no long-range field, and it sets where the ions near the interface end up, and so the interface's dipole. Melting eight pairs again in r²SCAN moved their mean barriers by up to 0.7 eV, and the standard errors leave that out.", "A stack has a gap if r²SCAN gives it over 0.3 eV at its one k-point. The others are averaged in, and the mean is unsound if they are the majority.", "By our own rule, a cell is partly crystallised if its cations' strongest Bragg peak is over half a perfect crystal's. Glassy ones have 0.15 to 0.4 of it, and some lie between.", "The hybrid's gaps of these glasses can miss those of real films by about 2 eV either way. Silica's is 9.9 eV against a measured 8.9 (Afanas'ev and Stesmans, 2000)."], "this_stack": {"electron_barrier_ev": null, "hole_barrier_ev": null, "r2scan_gap_at_one_k_point_ev": 0.045}, "mean_of_all_stacks": {"electron_barrier_ev": null, "hole_barrier_ev": null, "percent_with_a_gap": 0.0}, "partly_crystallised": false, "strongest_bragg_peak_of_the_cations": 0.158, "mean_atom_of_the_channel_faces": {"bonds_to_insulator_anions": 1.75, "bonds_to_insulator_cations": 0.25, "bonds_along_the_face": 0.0, "share_with_under_four_bonds": 0.25}, "largest_force_left_ev_angstrom": 0.576, "quench_ps": 14.4, "structure_from_learned_potential": {"lattice_angstrom": [[11.361, 0.0, 0.0], [0.0, 11.361, 0.0], [0.0, 0.0, 34.159]], "sites_fractional": [["Ge", 0.9739, 0.9496, 0.4244], ["Ge", 0.275, 0.2803, 0.4223], ["Ge", 0.0495, 0.5283, 0.4171], ["Ge", 0.2494, 0.7454, 0.4111], ["Ge", 0.4852, 0.9687, 0.4231], ["Ge", 0.7478, 0.2604, 0.4115], ["Ge", 0.4906, 0.4854, 0.4078], ["Ge", 0.7717, 0.7698, 0.4125], ["Ge", 0.1447, 0.3807, 0.3735], ["Ge", 0.3725, 0.1204, 0.3821], ["Ge", 0.1192, 0.8779, 0.3752], ["Ge", 0.3785, 0.628, 0.3704], ["Ge", 0.6294, 0.3764, 0.3678], ["Ge", 0.8885, 0.1209, 0.3804], ["Ge", 0.6263, 0.8795, 0.3746], ["Ge", 0.8895, 0.6262, 0.3761], ["Ge", 0.0056, 0.2518, 0.3358], ["Ge", 0.25, 0.003, 0.3355], ["Ge", 0.004, 0.7512, 0.3322], ["Ge", 0.255, 0.5041, 0.33], ["Ge", 0.4954, 0.243, 0.3341], ["Ge", 0.7559, 0.0077, 0.3347], ["Ge", 0.5053, 0.7539, 0.3321], ["Ge", 0.7579, 0.5064, 0.3326], ["Ge", 0.125, 0.125, 0.291], ["Ge", 0.375, 0.375, 0.291], ["Ge", 0.125, 0.625, 0.291], ["Ge", 0.375, 0.875, 0.291], ["Ge", 0.625, 0.125, 0.291], ["Ge", 0.875, 0.375, 0.291], ["Ge", 0.625, 0.625, 0.291], ["Ge", 0.875, 0.875, 0.291], ["Ge", 0.0, 0.0, 0.2494], ["Ge", 0.25, 0.25, 0.2494], ["Ge", 0.0, 0.5, 0.2494], ["Ge", 0.25, 0.75, 0.2494], ["Ge", 0.5, 0.0, 0.2494], ["Ge", 0.75, 0.25, 0.2494], ["Ge", 0.5, 0.5, 0.2494], ["Ge", 0.75, 0.75, 0.2494], ["Ge", 0.125, 0.375, 0.2079], ["Ge", 0.375, 0.125, 0.2079], ["Ge", 0.125, 0.875, 0.2079], ["Ge", 0.375, 0.625, 0.2079], ["Ge", 0.625, 0.375, 0.2079], ["Ge", 0.875, 0.125, 0.2079], ["Ge", 0.625, 0.875, 0.2079], ["Ge", 0.875, 0.625, 0.2079], ["Ge", 0.0, 0.25, 0.1663], ["Ge", 0.25, 0.0, 0.1663], ["Ge", 0.0, 0.75, 0.1663], ["Ge", 0.25, 0.5, 0.1663], ["Ge", 0.5, 0.25, 0.1663], ["Ge", 0.75, 0.0, 0.1663], ["Ge", 0.5, 0.75, 0.1663], ["Ge", 0.75, 0.5, 0.1663], ["Ge", 0.125, 0.125, 0.1247], ["Ge", 0.375, 0.375, 0.1247], ["Ge", 0.125, 0.625, 0.1247], ["Ge", 0.375, 0.875, 0.1247], ["Ge", 0.625, 0.125, 0.1247], ["Ge", 0.875, 0.375, 0.1247], ["Ge", 0.625, 0.625, 0.1247], ["Ge", 0.875, 0.875, 0.1247], ["Ge", 0.9876, 0.0112, 0.0815], ["Ge", 0.2559, 0.2418, 0.0868], ["Ge", 0.0035, 0.4982, 0.0835], ["Ge", 0.252, 0.7507, 0.0844], ["Ge", 0.5079, 0.9914, 0.0823], ["Ge", 0.7549, 0.2503, 0.0822], ["Ge", 0.5073, 0.4995, 0.0851], ["Ge", 0.7567, 0.7527, 0.0786], ["Ge", 0.1356, 0.3676, 0.048], ["Ge", 0.3922, 0.1328, 0.046], ["Ge", 0.1342, 0.895, 0.0472], ["Ge", 0.3993, 0.6421, 0.0459], ["Ge", 0.6471, 0.3932, 0.0439], ["Ge", 0.8774, 0.1486, 0.0325], ["Ge", 0.6323, 0.8863, 0.0334], ["Ge", 0.8945, 0.6257, 0.0375], ["Ge", 0.037, 0.2658, 0.9938], ["Ge", 0.2441, 0.0401, 0.0062], ["Ge", 0.0562, 0.7426, 0.0037], ["Ge", 0.2978, 0.4766, 0.0195], ["Ge", 0.5111, 0.2697, 0.0086], ["Ge", 0.7183, 0.0535, 0.99], ["Ge", 0.4978, 0.7575, 0.9922], ["Ge", 0.737, 0.5354, 0.9963], ["B", 0.4278, 0.2778, 0.7276], ["O", 0.1025, 0.3084, 0.7036], ["B", 0.6787, 0.377, 0.8405], ["N", 0.2629, 0.2369, 0.6621], ["O", 0.8332, 0.4356, 0.9686], ["B", 0.5118, 0.0716, 0.6285], ["B", 0.717, 0.893, 0.7409], ["O", 0.0474, 0.7103, 0.5292], ["N", 0.3036, 0.3078, 0.7307], ["N", 0.8546, 0.0783, 0.5564], ["B", 0.5969, 0.9393, 0.6746], ["B", 0.5898, 0.1783, 0.6821], ["N", 0.0731, 0.042, 0.5379], ["B", 0.6009, 0.4481, 0.5913], ["N", 0.7225, 0.7589, 0.7489], ["N", 0.5916, 0.16, 0.9755], ["N", 0.2315, 0.0032, 0.8608], ["O", 0.4938, 0.4237, 0.5777], ["N", 0.9478, 0.5891, 0.9322], ["N", 0.3632, 0.84, 0.4394], ["B", 0.9429, 0.4311, 0.8541], ["B", 0.629, 0.5817, 0.4722], ["B", 0.0708, 0.5766, 0.7333], ["N", 0.6975, 0.6772, 0.4501], ["N", 0.0666, 0.5771, 0.6961], ["N", 0.6836, 0.8825, 0.6988], ["B", 0.6297, 0.7198, 0.7749], ["B", 0.7869, 0.2694, 0.4903], ["N", 0.7081, 0.5773, 0.5063], ["N", 0.2495, 0.3399, 0.9286], ["N", 0.034, 0.3866, 0.9535], ["N", 0.1487, 0.5347, 0.9105], ["N", 0.5795, 0.0607, 0.6639], ["B", 0.9376, 0.666, 0.5222], ["N", 0.8746, 0.6004, 0.5511], ["N", 0.9851, 0.0064, 0.941], ["N", 0.0103, 0.4293, 0.4607], ["B", 0.975, 0.0499, 0.5636], ["B", 0.7603, 0.5432, 0.5423], ["N", 0.06, 0.128, 0.8863], ["O", 0.0346, 0.4861, 0.834], ["B", 0.682, 0.1601, 0.8461], ["B", 0.0627, 0.2471, 0.8679], ["N", 0.4717, 0.2303, 0.6908], ["B", 0.2219, 0.2867, 0.6989], ["B", 0.6273, 0.0298, 0.7858], ["B", 0.2968, 0.6315, 0.5569], ["B", 0.0044, 0.8119, 0.6749], ["B", 0.8254, 0.4525, 0.7534], ["B", 0.221, 0.611, 0.945], ["N", 0.568, 0.0047, 0.4702], ["B", 0.4865, 0.873, 0.7596], ["B", 0.3873, 0.2135, 0.6592], ["O", 0.3483, 0.7366, 0.6929], ["N", 0.1251, 0.1306, 0.982], ["B", 0.3176, 0.394, 0.9581], ["B", 0.0714, 0.7225, 0.7713], ["B", 0.7454, 0.543, 0.8788], ["B", 0.5993, 0.0102, 0.572], ["N", 0.7218, 0.9868, 0.7654], ["B", 0.4338, 0.4541, 0.5439], ["O", 0.329, 0.1803, 0.8897], ["N", 0.8821, 0.3206, 0.5119], ["O", 0.6645, 0.1072, 0.5861], ["B", 0.5867, 0.5559, 0.8241], ["N", 0.7863, 0.3457, 0.4541], ["N", 0.5312, 0.5155, 0.4603], ["N", 0.9506, 0.3094, 0.8649], ["B", 0.6435, 0.6905, 0.9311], ["O", 0.517, 0.7598, 0.7691], ["N", 0.2212, 0.7162, 0.5698], ["B", 0.7094, 0.7596, 0.7065], ["B", 0.9358, 0.4695, 0.9514], ["N", 0.7405, 0.6347, 0.9091], ["N", 0.2401, 0.4988, 0.9693], ["O", 0.4283, 0.0667, 0.8441], ["O", 0.4342, 0.8973, 0.7249], ["B", 0.9152, 0.6145, 0.5906], ["B", 0.8426, 0.2529, 0.8775], ["O", 0.6731, 0.8014, 0.9454], ["N", 0.5283, 0.6589, 0.9455], ["N", 0.0642, 0.8277, 0.7608], ["N", 0.505, 0.2955, 0.7615], ["N", 0.4254, 0.1613, 0.6228], ["B", 0.2596, 0.8916, 0.8422], ["N", 0.0754, 0.5989, 0.7737], ["N", 0.844, 0.1383, 0.6268], ["N", 0.3604, 0.55, 0.5427], ["N", 0.8519, 0.1582, 0.9057], ["B", 0.455, 0.4152, 0.4714], ["O", 0.6873, 0.0678, 0.8737], ["N", 0.7025, 0.2297, 0.6829], ["N", 0.8903, 0.4832, 0.7832], ["N", 0.7301, 0.1539, 0.4955], ["O", 0.1552, 0.6367, 0.4359], ["B", 0.647, 0.1068, 0.4667], ["B", 0.7745, 0.657, 0.4821], ["N", 0.6333, 0.4726, 0.6329], ["N", 0.3879, 0.1762, 0.5502], ["N", 0.8361, 0.5935, 0.6234], ["B", 0.0941, 0.7944, 0.8687], ["O", 0.6461, 0.6452, 0.8065], ["B", 0.8098, 0.1979, 0.6624], ["O", 0.0126, 0.0327, 0.6019], ["N", 0.1846, 0.2708, 0.4658], ["B", 0.5305, 0.3994, 0.7854], ["N", 0.4505, 0.5665, 0.6673], ["O", 0.7346, 0.6709, 0.6804], ["B", 0.3451, 0.1556, 0.5887], ["N", 0.4786, 0.501, 0.8051], ["B", 0.7674, 0.8701, 0.9365], ["B", 0.2657, 0.5589, 0.8881], ["B", 0.971, 0.1201, 0.6266], ["O", 0.2232, 0.9299, 0.5745], ["N", 0.5144, 0.9737, 0.5995], ["N", 0.6491, 0.4942, 0.8563], ["B", 0.2207, 0.3997, 0.8386], ["O", 0.0816, 0.9764, 0.4649], ["B", 0.463, 0.8755, 0.6199], ["B", 0.5165, 0.0917, 0.9531], ["B", 0.117, 0.0157, 0.8771], ["N", 0.7124, 0.4791, 0.5742], ["N", 0.7454, 0.9951, 0.94], ["O", 0.6356, 0.1606, 0.4305], ["B", 0.0951, 0.6953, 0.5653], ["N", 0.3995, 0.3721, 0.9886], ["B", 0.7555, 0.0746, 0.9067], ["N", 0.2909, 0.5012, 0.8533], ["B", 0.9635, 0.1032, 0.9127], ["N", 0.5011, 0.8591, 0.6595], ["N", 0.0569, 0.1862, 0.647], ["N", 0.7291, 0.2746, 0.86], ["N", 0.1731, 0.2182, 0.7823], ["N", 0.6393, 0.3584, 0.8022], ["B", 0.8981, 0.3757, 0.4753], ["B", 0.0175, 0.2585, 0.6804], ["N", 0.1723, 0.3048, 0.8624], ["N", 0.4425, 0.3686, 0.5108], ["B", 0.3485, 0.6331, 0.6714], ["B", 0.4099, 0.6976, 0.935], ["B", 0.1508, 0.4263, 0.9384], ["B", 0.9711, 0.898, 0.9174], ["B", 0.1682, 0.0368, 0.5706], ["N", 0.4003, 0.3749, 0.4358], ["O", 0.9042, 0.7692, 0.6576], ["O", 0.2414, 0.5988, 0.6569], ["N", 0.2198, 0.1331, 0.5965], ["N", 0.3708, 0.795, 0.9597], ["B", 0.9955, 0.5213, 0.7973], ["N", 0.8767, 0.8103, 0.926], ["B", 0.127, 0.1271, 0.764], ["B", 0.1799, 0.1829, 0.6342], ["B", 0.7404, 0.5179, 0.6139], ["B", 0.8579, 0.6784, 0.9219], ["B", 0.4012, 0.8318, 0.4769], ["B", 0.0977, 0.023, 0.9601], ["O", 0.6239, 0.9643, 0.5363], ["B", 0.0488, 0.9272, 0.7355], ["N", 0.051, 0.9028, 0.8846], ["O", 0.1912, 0.7929, 0.8458], ["N", 0.5126, 0.9704, 0.7863], ["B", 0.2533, 0.2702, 0.8941], ["B", 0.2505, 0.3071, 0.7711], ["N", 0.0823, 0.0384, 0.7457], ["O", 0.9958, 0.9054, 0.6989], ["B", 0.413, 0.261, 0.5272], ["N", 0.8928, 0.2632, 0.6861], ["B", 0.0986, 0.347, 0.4663], ["B", 0.139, 0.6474, 0.6712], ["B", 0.4264, 0.825, 0.6921], ["N", 0.1676, 0.7197, 0.9648], ["O", 0.1119, 0.7636, 0.6649], ["B", 0.3595, 0.4799, 0.8169], ["B", 0.5442, 0.5221, 0.6544], ["O", 0.0392, 0.6922, 0.8785], ["B", 0.4344, 0.9759, 0.8176], ["O", 0.8552, 0.4996, 0.8692], ["N", 0.3179, 0.6375, 0.9151], ["B", 0.7839, 0.1098, 0.5902], ["B", 0.7822, 0.3155, 0.7031], ["B", 0.8284, 0.6777, 0.6554], ["B", 0.0312, 0.0218, 0.498], ["B", 0.2747, 0.827, 0.5836], ["N", 0.7577, 0.4129, 0.7252], ["O", 0.8878, 0.694, 0.4869], ["N", 0.199, 0.9428, 0.9638], ["O", 0.3729, 0.809, 0.6052], ["O", 0.3587, 0.881, 0.8212], ["N", 0.2749, 0.3971, 0.8002], ["B", 0.3288, 0.0863, 0.8647], ["B", 0.0457, 0.606, 0.9061], ["O", 0.4483, 0.0259, 0.9364], ["B", 0.245, 0.8243, 0.9619], ["N", 0.634, 0.1436, 0.8077], ["B", 0.5475, 0.9355, 0.5061], ["B", 0.8262, 0.0905, 0.5154], ["O", 0.0285, 0.6563, 0.5959], ["O", 0.9112, 0.0444, 0.4907], ["B", 0.6008, 0.2468, 0.7869], ["N", 0.4589, 0.847, 0.5096]]}, "structure_after_r2scan": {"lattice_angstrom": [[11.361, 0.0, 0.0], [0.0, 11.361, 0.0], [0.0, 0.0, 34.159]], "sites_fractional": [["Ge", 0.9586, 0.9369, 0.4235], ["Ge", 0.2686, 0.2759, 0.4216], ["Ge", 0.0402, 0.5211, 0.4171], ["Ge", 0.2402, 0.7398, 0.4092], ["Ge", 0.4711, 0.9586, 0.4222], ["Ge", 0.735, 0.2507, 0.4112], ["Ge", 0.4824, 0.4799, 0.4085], ["Ge", 0.7616, 0.7619, 0.4109], ["Ge", 0.1383, 0.377, 0.3732], ["Ge", 0.3668, 0.1167, 0.3821], ["Ge", 0.1116, 0.8749, 0.374], ["Ge", 0.3745, 0.6235, 0.37], ["Ge", 0.6222, 0.3743, 0.3679], ["Ge", 0.8822, 0.1156, 0.3803], ["Ge", 0.6185, 0.8774, 0.3742], ["Ge", 0.8845, 0.6224, 0.3753], ["Ge", 0.0011, 0.2475, 0.3358], ["Ge", 0.2462, 0.0001, 0.3352], ["Ge", 0.0002, 0.7467, 0.3315], ["Ge", 0.2506, 0.4999, 0.3301], ["Ge", 0.491, 0.2395, 0.3338], ["Ge", 0.7519, 0.0039, 0.3345], ["Ge", 0.502, 0.7504, 0.3319], ["Ge", 0.7542, 0.5023, 0.3325], ["Ge", 0.125, 0.125, 0.291], ["Ge", 0.375, 0.375, 0.291], ["Ge", 0.125, 0.625, 0.291], ["Ge", 0.375, 0.875, 0.291], ["Ge", 0.625, 0.125, 0.291], ["Ge", 0.875, 0.375, 0.291], ["Ge", 0.625, 0.625, 0.291], ["Ge", 0.875, 0.875, 0.291], ["Ge", 0.0, 0.0, 0.2494], ["Ge", 0.25, 0.25, 0.2494], ["Ge", 0.0, 0.5, 0.2494], ["Ge", 0.25, 0.75, 0.2494], ["Ge", 0.5, 0.0, 0.2494], ["Ge", 0.75, 0.25, 0.2494], ["Ge", 0.5, 0.5, 0.2494], ["Ge", 0.75, 0.75, 0.2494], ["Ge", 0.125, 0.375, 0.2079], ["Ge", 0.375, 0.125, 0.2079], ["Ge", 0.125, 0.875, 0.2079], ["Ge", 0.375, 0.625, 0.2079], ["Ge", 0.625, 0.375, 0.2079], ["Ge", 0.875, 0.125, 0.2079], ["Ge", 0.625, 0.875, 0.2079], ["Ge", 0.875, 0.625, 0.2079], ["Ge", 0.0, 0.25, 0.1663], ["Ge", 0.25, 0.0, 0.1663], ["Ge", 0.0, 0.75, 0.1663], ["Ge", 0.25, 0.5, 0.1663], ["Ge", 0.5, 0.25, 0.1663], ["Ge", 0.75, 0.0, 0.1663], ["Ge", 0.5, 0.75, 0.1663], ["Ge", 0.75, 0.5, 0.1663], ["Ge", 0.125, 0.125, 0.1247], ["Ge", 0.375, 0.375, 0.1247], ["Ge", 0.125, 0.625, 0.1247], ["Ge", 0.375, 0.875, 0.1247], ["Ge", 0.625, 0.125, 0.1247], ["Ge", 0.875, 0.375, 0.1247], ["Ge", 0.625, 0.625, 0.1247], ["Ge", 0.875, 0.875, 0.1247], ["Ge", 0.9879, 0.0099, 0.0802], ["Ge", 0.2487, 0.2465, 0.0863], ["Ge", 0.0011, 0.5005, 0.0833], ["Ge", 0.2479, 0.7533, 0.0838], ["Ge", 0.5005, 0.9961, 0.082], ["Ge", 0.7503, 0.2525, 0.082], ["Ge", 0.5022, 0.5033, 0.085], ["Ge", 0.7513, 0.755, 0.0786], ["Ge", 0.1265, 0.3673, 0.0458], ["Ge", 0.3797, 0.1346, 0.045], ["Ge", 0.1332, 0.8946, 0.0439], ["Ge", 0.3879, 0.6378, 0.0441], ["Ge", 0.6388, 0.3949, 0.0438], ["Ge", 0.8681, 0.1474, 0.0312], ["Ge", 0.6166, 0.8827, 0.033], ["Ge", 0.8772, 0.6176, 0.0381], ["Ge", 0.0263, 0.2626, 0.9921], ["Ge", 0.2405, 0.0413, 0.9985], ["Ge", 0.0421, 0.7364, 0.0037], ["Ge", 0.286, 0.4754, 0.0161], ["Ge", 0.4989, 0.2741, 0.0086], ["Ge", 0.7011, 0.0496, 0.9904], ["Ge", 0.476, 0.7556, 0.9895], ["Ge", 0.7199, 0.5346, 0.9945], ["B", 0.4137, 0.2595, 0.7255], ["O", 0.0866, 0.2854, 0.7026], ["B", 0.6465, 0.3668, 0.8414], ["N", 0.2497, 0.2202, 0.6605], ["O", 0.8122, 0.4293, 0.9676], ["B", 0.4932, 0.0487, 0.6271], ["B", 0.6917, 0.8802, 0.7386], ["O", 0.0555, 0.6709, 0.5211], ["N", 0.2884, 0.2912, 0.7286], ["N", 0.8416, 0.0478, 0.5543], ["B", 0.5947, 0.9155, 0.6711], ["B", 0.5743, 0.1518, 0.6805], ["N", 0.0618, 0.0069, 0.5359], ["B", 0.6009, 0.444, 0.5922], ["N", 0.6898, 0.747, 0.7468], ["N", 0.5786, 0.1604, 0.9761], ["N", 0.1883, 0.0035, 0.855], ["O", 0.4954, 0.4133, 0.5785], ["N", 0.9231, 0.5827, 0.9298], ["N", 0.3523, 0.8336, 0.4377], ["B", 0.908, 0.423, 0.8535], ["B", 0.6215, 0.5756, 0.4717], ["B", 0.0449, 0.5576, 0.7312], ["N", 0.6922, 0.6671, 0.448], ["N", 0.0611, 0.5475, 0.6946], ["N", 0.6895, 0.8701, 0.695], ["B", 0.6002, 0.7065, 0.7744], ["B", 0.7883, 0.2402, 0.4888], ["N", 0.7051, 0.567, 0.5039], ["N", 0.2278, 0.3355, 0.926], ["N", 0.0151, 0.3845, 0.9528], ["N", 0.1244, 0.5307, 0.9082], ["N", 0.5616, 0.0354, 0.6624], ["B", 0.9408, 0.6397, 0.5165], ["N", 0.8733, 0.5909, 0.5478], ["N", 0.958, 1.0, 0.9422], ["N", 0.0008, 0.4183, 0.4598], ["B", 0.9624, 0.0219, 0.5601], ["B", 0.7564, 0.5399, 0.5409], ["N", 0.0286, 0.1241, 0.8878], ["O", 0.9936, 0.4763, 0.8306], ["B", 0.655, 0.1484, 0.8466], ["B", 0.0305, 0.2419, 0.8687], ["N", 0.4578, 0.207, 0.6899], ["B", 0.206, 0.2683, 0.6966], ["B", 0.5926, 0.0205, 0.7853], ["B", 0.3112, 0.6282, 0.5504], ["B", 0.0363, 0.7867, 0.6695], ["B", 0.7895, 0.4342, 0.7501], ["B", 0.1976, 0.6047, 0.9414], ["N", 0.5547, 0.9913, 0.4686], ["B", 0.464, 0.8637, 0.757], ["B", 0.3734, 0.1932, 0.6578], ["O", 0.3641, 0.6976, 0.6922], ["N", 0.1111, 0.1264, 0.9786], ["B", 0.2988, 0.3882, 0.9552], ["B", 0.0206, 0.7131, 0.7648], ["B", 0.712, 0.5356, 0.8778], ["B", 0.5852, 0.9917, 0.5708], ["N", 0.6856, 0.9676, 0.7655], ["B", 0.4434, 0.448, 0.5437], ["O", 0.2951, 0.1684, 0.8873], ["N", 0.8888, 0.2873, 0.509], ["O", 0.6536, 0.0855, 0.5851], ["B", 0.5561, 0.541, 0.8226], ["N", 0.7791, 0.3261, 0.4551], ["N", 0.523, 0.5095, 0.4603], ["N", 0.9181, 0.3033, 0.8662], ["B", 0.6203, 0.6826, 0.9311], ["O", 0.4922, 0.7579, 0.7742], ["N", 0.2234, 0.7023, 0.5628], ["B", 0.7106, 0.7454, 0.7047], ["B", 0.914, 0.4643, 0.9499], ["N", 0.713, 0.6292, 0.9077], ["N", 0.2251, 0.4963, 0.9665], ["O", 0.3827, 0.0672, 0.8362], ["O", 0.4325, 0.873, 0.7193], ["B", 0.9167, 0.6114, 0.5868], ["B", 0.8106, 0.2455, 0.879], ["O", 0.6537, 0.7882, 0.9492], ["N", 0.5024, 0.6556, 0.9436], ["N", 0.015, 0.8164, 0.7514], ["N", 0.486, 0.2806, 0.7599], ["N", 0.4118, 0.1421, 0.6214], ["B", 0.2055, 0.9005, 0.8307], ["N", 0.03, 0.5915, 0.7703], ["N", 0.8352, 0.1119, 0.6243], ["N", 0.3902, 0.5564, 0.5389], ["N", 0.8211, 0.1509, 0.9074], ["B", 0.4479, 0.4077, 0.4721], ["O", 0.6624, 0.055, 0.8736], ["N", 0.6891, 0.1994, 0.6805], ["N", 0.8475, 0.478, 0.7797], ["N", 0.728, 0.127, 0.492], ["O", 0.1483, 0.6294, 0.4333], ["B", 0.6381, 0.089, 0.4643], ["B", 0.7744, 0.6385, 0.4782], ["N", 0.6415, 0.4624, 0.6331], ["N", 0.3753, 0.1661, 0.5492], ["N", 0.8415, 0.5906, 0.6209], ["B", 0.0578, 0.7936, 0.8645], ["O", 0.6193, 0.6258, 0.8038], ["B", 0.7975, 0.1715, 0.6596], ["O", 0.0093, 0.0171, 0.5983], ["N", 0.1776, 0.2627, 0.4644], ["B", 0.5049, 0.3856, 0.7844], ["N", 0.4625, 0.5128, 0.6788], ["O", 0.7539, 0.6576, 0.6818], ["B", 0.3311, 0.1387, 0.587], ["N", 0.4496, 0.4868, 0.8027], ["B", 0.7433, 0.8604, 0.9381], ["B", 0.2395, 0.5544, 0.8845], ["B", 0.9621, 0.1011, 0.6241], ["O", 0.1937, 0.9018, 0.5857], ["N", 0.4979, 0.9542, 0.5974], ["N", 0.6138, 0.4846, 0.8567], ["B", 0.1925, 0.3889, 0.8363], ["O", 0.0714, 0.9548, 0.4619], ["B", 0.4569, 0.85, 0.6179], ["B", 0.4902, 0.0945, 0.9591], ["B", 0.0813, 0.0123, 0.8762], ["N", 0.7077, 0.4822, 0.5735], ["N", 0.7169, 0.985, 0.9406], ["O", 0.6254, 0.1471, 0.4287], ["B", 0.0997, 0.6763, 0.5582], ["N", 0.3841, 0.3685, 0.9855], ["B", 0.7277, 0.0649, 0.9073], ["N", 0.26, 0.4937, 0.8496], ["B", 0.9333, 0.0985, 0.9145], ["N", 0.5078, 0.8267, 0.6558], ["N", 0.0449, 0.1678, 0.6449], ["N", 0.6971, 0.2645, 0.8611], ["N", 0.1775, 0.1859, 0.777], ["N", 0.6137, 0.3479, 0.8022], ["B", 0.8936, 0.3562, 0.4747], ["B", 0.0031, 0.2381, 0.678], ["N", 0.1413, 0.2964, 0.8604], ["N", 0.4389, 0.36, 0.5112], ["B", 0.3618, 0.5841, 0.6772], ["B", 0.3842, 0.6913, 0.9324], ["B", 0.1302, 0.4227, 0.9359], ["B", 0.9439, 0.8917, 0.9177], ["B", 0.1446, 0.0107, 0.5765], ["N", 0.3942, 0.3681, 0.4358], ["O", 0.9247, 0.7535, 0.6597], ["O", 0.2541, 0.5459, 0.6641], ["N", 0.207, 0.1144, 0.5954], ["N", 0.3453, 0.7879, 0.9579], ["B", 0.9534, 0.5132, 0.7947], ["N", 0.8516, 0.8026, 0.9259], ["B", 0.1095, 0.1061, 0.7602], ["B", 0.1681, 0.1653, 0.6326], ["B", 0.743, 0.5156, 0.6129], ["B", 0.8318, 0.6713, 0.9203], ["B", 0.381, 0.8273, 0.4764], ["B", 0.0735, 0.0165, 0.9592], ["O", 0.6111, 0.9477, 0.5346], ["B", 0.0367, 0.9137, 0.7264], ["N", 0.0194, 0.8983, 0.8841], ["O", 0.1395, 0.8002, 0.8353], ["N", 0.4762, 0.9704, 0.781], ["B", 0.2247, 0.2622, 0.8922], ["B", 0.2371, 0.2921, 0.7688], ["N", 0.0478, 0.0289, 0.7414], ["O", 0.05, 0.8955, 0.6866], ["B", 0.4046, 0.2524, 0.5275], ["N", 0.878, 0.2437, 0.6826], ["B", 0.09, 0.3364, 0.4661], ["B", 0.1505, 0.6044, 0.6723], ["B", 0.4333, 0.7917, 0.6886], ["N", 0.143, 0.7125, 0.9625], ["O", 0.134, 0.7198, 0.6615], ["B", 0.3299, 0.4687, 0.8138], ["B", 0.5576, 0.4891, 0.6608], ["O", 0.0133, 0.6872, 0.8756], ["B", 0.3825, 0.9841, 0.8073], ["O", 0.82, 0.4916, 0.8674], ["N", 0.293, 0.6349, 0.9108], ["B", 0.7726, 0.083, 0.5883], ["B", 0.766, 0.29, 0.699], ["B", 0.8451, 0.6657, 0.6553], ["B", 0.02, 0.9869, 0.4969], ["B", 0.2614, 0.8053, 0.5852], ["N", 0.7335, 0.3879, 0.7202], ["O", 0.8908, 0.6652, 0.4806], ["N", 0.1731, 0.9346, 0.9614], ["O", 0.3629, 0.7864, 0.6054], ["O", 0.2934, 0.9012, 0.804], ["N", 0.2454, 0.3835, 0.7973], ["B", 0.2866, 0.0836, 0.859], ["B", 0.02, 0.6018, 0.9037], ["O", 0.4005, 0.0383, 0.9506], ["B", 0.2205, 0.818, 0.9597], ["N", 0.609, 0.1312, 0.8077], ["B", 0.5308, 0.925, 0.5052], ["B", 0.8134, 0.0534, 0.5133], ["O", 0.0292, 0.6571, 0.5902], ["O", 0.8962, 0.998, 0.4897], ["B", 0.5783, 0.2358, 0.7869], ["N", 0.4357, 0.8453, 0.5091]]}, "definitions": "The barrier for holes is the channel's valence edge less the insulator's, and that for electrons is the insulator's conduction edge less the channel's. By our own rule, the glass's valence edge passes over one filled level for every 20 anions, which in oxides usually puts it 0.2 to 0.7 eV under the highest, and with nitrogen can put it further. Its conduction edge passes over up to as many empty levels that are spread over fewer than ten atoms.", "notes_on_the_results": {"why_null": "Most of this design's stacks have no gap, so charge can cross their interfaces and pin the line-up. The mean barriers are left null, as are those of each stack with no gap."}, "run_times": ["r²SCAN and HSE06 on the channel's crystal in our DFT code (8 atoms): 44 s on 16 vCPUs (Intel Xeon).", "melt, quench and vibrations of the glass with PET-MAD, 6 runs (150 atoms): 3,141 to 7,347 s each on 4 vCPUs (AMD EPYC).", "r²SCAN relaxation of the glass in our DFT code, 6 runs (150 atoms): 185 to 853 s each on 16 vCPUs (AMD EPYC, Intel Xeon).", "levels of the glass in our DFT code, once with HSE06 and twice with dielectric-dependent PBE0, 6 runs (150 atoms): 237 to 1,122 s each on 16 vCPUs (AMD EPYC, Intel Xeon).", "melt and quench of the insulator on the channel with PET-MAD, 10 runs (288 atoms): 902 to 2,020 s each on 16 vCPUs (AMD EPYC, Intel Xeon).", "r²SCAN relaxation of the stack in our DFT code, 10 runs (288 atoms): 310 to 717 s each on 16 vCPUs (AMD EPYC, Intel Xeon)."]}